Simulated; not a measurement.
{"formula": "Se2S", "space_group": "C2", "property": "point defect", "of": {"defect": "S vacancy"}, "method": {"name": "HSE06 supercell at one k-point, with the atoms held where r²SCAN+rVV10 left them after a search in PBEsol, and corrected for its size", "program": "VASP 6.6.1, with our DFT code for the band gap and the permittivities, and pydefect 0.10.1 for the correction", "known_error": "Seven anion vacancies' levels were 0.5 eV from measured ones on average."}, "notes": ["Charges from +2 to −2 were calculated, in a supercell of 48 atoms whose images lie 11.5 Å apart. There, at one mean-value k-point, away from Γ, VASP relaxed 17 defect structures with PBEsol, and then, with r²SCAN+rVV10, the best at each charge that the defect held. A relaxation stops, often at its first step in the second functional, once it is predicted to gain under 4 meV more in the first or 8 meV in the second, and that gain is counted. One that runs out of steps may have up to 50 meV left. The size correction (after Kumagai and Oba) uses a static permittivity of 6.5 to 12.2 by axis.", "The remaining notes are on the crystal's structure and ground state.", "The gap in r²SCAN+rVV10 is typically 20 to 30% too narrow, by our tests."], "caution": "Some of these results are doubtful; see the notes after them.", "values": {"host_band_gap_eV": 2.05, "stable_charges": [1, 0, -1, -2], "transition_levels": [{"charges": "+1/0", "above_valence_band_eV": 0.44, "below_conduction_band_eV": 1.61}, {"charges": "0/-1", "above_valence_band_eV": 0.91, "below_conduction_band_eV": 1.13}, {"charges": "-1/-2", "above_valence_band_eV": 1.54, "below_conduction_band_eV": 0.51}]}, "structure": {"cell": {"a": 7.288, "b": 4.448, "c": 4.824, "beta": 90.69}, "sites": [["Se", "4c", 0.1148, 0, 0.3256], ["S", "2a", 0, 0.6933, 0]], "relaxed_in": "r²SCAN+rVV10", "starting_structure": "a calculated one from the Alexandria database"}, "ground_state": {"method": "r²SCAN+rVV10", "program": "our DFT code", "energy_above_hull_meV_per_atom": 35, "magnetic_order": "none"}, "notes_on_the_results": {"notes": ["From another starting structure this defect rearranged the whole cell, so a lower form exists, its energies are upper limits, and its levels may be wrong.", "VASP then ran HSE06 on five of the defect's structures and on the perfect cell, with the atoms held. Those are the states that were stable in r²SCAN or might become so, and the hybrid hasn't tested any other charge. The valence-band top is the perfect cell's highest level, moved by r²SCAN's step from its k-point to the true top, and the gap of 2.0 eV is HSE06's by our DFT code.", "As the Fermi level rises through the gap, the defect's charge goes from +1 to 0, then −1, then −2. (+1/0) lies 0.44 eV above the valence-band top and 1.61 eV below the conduction-band bottom. (0/−1) lies 0.91 eV above the valence-band top and 1.13 eV below the conduction-band bottom. (−1/−2) lies 1.54 eV above the valence-band top and 0.51 eV below the conduction-band bottom.", "Counting from the valence-band top, the study from r²SCAN+rVV10's energies, in the same gap, has (+1/0) at 0.19 eV; (0/−1) at 0.88 eV; (−1/−2) at 1.43 eV.", "At a charge of 0, its 2 nearest Se (at first 2.24 Å away) move about 0.3 Å inwards, and two Se have formed a bond of 2.65 Å. At a charge of −1, with one unpaired electron and 74% of the atoms' spin on two Se, one Se atom nearby moves 2.0 Å, into the empty site, and then has 1 Se at 2.32 Å. At a charge of +1, with one unpaired electron and 62% of the atoms' spin on one Se, its 2 nearest Se (at first 2.24 Å away) move by up to 0.8 Å outwards and 0.2 Å inwards, and two Se have formed a bond of 2.46 Å. At a charge of −2, one Se atom nearby moves 1.8 Å, into the empty site, and then has 3 Se at 2.36 to 2.85 Å, and 4 atoms have between them formed 3 Se–Se bonds of 2.36 to 2.85 Å.", "At a charge of −2 it has in effect become Se on S's site beside a vacancy of Se. No barrier to that change was calculated, so a plain vacancy may persist, with other levels. Only the nearest neighbours are listed, so longer bonds may be left out.", "The remark that a lower form exists rests on a run at a charge of −4, beyond the charges that were calculated here. So a further charge may be stable, but that doesn't show a lower form at any of these."]}, "run_times": {"this_property": ["Our DFT code, r²SCAN single point, 2 runs (3 atoms): 6 s (128 k-points) and 9 s (486 k-points) on 4 vCPUs (Intel Xeon).", "Our DFT code, r²SCAN single point with band energies, 3 runs (3 atoms, 128 k-points): from 6 s (bands at 27 k-points) to 11 s (bands at 215 k-points) on 4 vCPUs (Intel Xeon), summing to 24 s.", "Our DFT code, HSE06 single point with band energies (3 atoms, 180 k-points, bands at 7 k-points): 59 s on 16 vCPUs (Intel Xeon).", "Our DFT code, r²SCAN single point with band energies (3 atoms, 240 k-points, bands at 4 k-points): 4 s on 4 vCPUs (AMD EPYC).", "Our DFT code, r²SCAN DFPT Γ-point phonons, permittivity and Born charges with their ground state (3 atoms, 180 k-points, further k-points of its own for the field's response): 17 s on 16 vCPUs (Intel Xeon).", "pydefect, finite-size charge corrections, 20 runs: 2 s each on 4 vCPUs (AMD EPYC), summing to 40 s.", "Its runs, timed or not, include those on the perfect crystal, and the semilocal search for the defect's structures."]}}